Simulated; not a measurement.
{"material": "amorphous C₅₃H₄₇ at 1.506 g/cm³", "nominal_atomic_percent": {"C": 53.0, "H": 47.0}, "how_its_cells_were_made": "Learned potentials (NEPs) cooled 6 melts of about 149 atoms (starting temperature 3900 to 4000 K) at 8.4 to 35 K/ps, at the stated density. Of several coolings of each, the amorphous one of lowest energy was annealed by the learned potential PET-MAD. The amorphous ones were 5 from NEP89. VASP, in r²SCAN+rVV10 without spin, then relaxed each glass's atoms at 0 K. Springs hindered gas molecules from forming while it was hot. The density is an input. So fast a quench leaves far more dangling bonds than a real film has, and the composition may really crystallise or unmix.", "remarks": ["Some of these results are doubtful; see the notes after them."], "cell": "Number 3 of 3. One cell's values scatter about the glass's.", "atoms_in_the_cell": {"C": 79, "H": 70}, "structure": {"method": "A learned potential's quench, last relaxed in r²SCAN+rVV10 by our DFT code.", "cubic_cell_side_angstrom": 10.397, "positions_angstrom": {"C": [[6.14, 9.1, 4.41], [4.6, 0.91, 5.92], [9.8, 1.34, 5.51], [8.63, 4.23, 7.58], [3.4, 5.55, 8.77], [7.71, 6.76, 8.71], [1.25, 7.5, 2.54], [7.59, 4.97, 6.97], [3.93, 5.28, 4.29], [0.08, 6.92, 0.65], [9.73, 2.12, 8.19], [3.48, 3.47, 10.02], [5.38, 10.27, 0.96], [9.18, 6.32, 8.91], [5.2, 9.65, 2.22], [7.16, 6.25, 7.38], [8.59, 3.11, 2.72], [3.95, 8.22, 3.84], [3.6, 0.42, 6.67], [5.47, 7.02, 5.54], [4.46, 1.71, 4.68], [3.37, 2.17, 2.51], [9.42, 4.86, 8.61], [10.12, 10.16, 2.1], [6.38, 7.16, 6.6], [0.25, 8.28, 6.08], [1.42, 7.81, 3.88], [3.33, 4.2, 8.76], [6.45, 0.82, 0.74], [7.23, 1.24, 1.88], [6.68, 1.31, 9.89], [2.9, 3.35, 2.09], [7.65, 8.28, 8.82], [7.11, 0.55, 3.07], [8.85, 2.2, 5.96], [5.77, 6.98, 10.37], [3.04, 3.97, 0.79], [0.48, 0.66, 10.34], [0.73, 2.03, 10.18], [9.89, 3.84, 2.66], [10.37, 4.18, 9.3], [6.15, 9.91, 3.27], [0.0, 7.19, 2.02], [7.99, 0.92, 4.18], [1.45, 7.16, 0.18], [2.29, 7.36, 1.46], [3.11, 3.39, 7.53], [8.14, 6.47, 0.67], [3.68, 10.33, 8.02], [8.25, 2.25, 1.74], [6.7, 4.69, 10.03], [10.27, 0.03, 3.46], [4.51, 9.98, 10.3], [2.73, 7.98, 4.45], [3.28, 8.47, 1.39], [4.11, 8.78, 2.48], [0.59, 4.76, 5.58], [7.71, 2.15, 5.0], [9.01, 2.89, 7.23], [6.8, 6.33, 2.77], [9.62, 0.7, 8.28], [0.2, 7.84, 4.65], [9.36, 6.59, 10.37], [7.02, 6.19, 10.06], [4.67, 0.12, 8.95], [5.92, 0.91, 8.68], [5.17, 8.12, 4.65], [3.51, 9.05, 0.16], [7.7, 3.3, 3.91], [0.74, 0.19, 1.27], [9.37, 7.45, 4.12], [0.07, 2.77, 9.21], [9.32, 0.6, 4.35], [9.21, 7.09, 2.76], [3.16, 1.61, 3.88], [3.1, 6.51, 7.69], [5.01, 5.61, 5.29], [10.11, 0.0, 9.36], [8.05, 6.65, 2.04]], "H": [[0.84, 5.17, 6.56], [2.28, 3.92, 2.78], [6.42, 5.35, 2.47], [2.34, 2.13, 4.39], [5.89, 5.07, 4.93], [6.74, 2.19, 5.51], [6.6, 0.37, 8.01], [1.14, 5.28, 4.8], [2.8, 7.85, 5.53], [6.02, 7.06, 2.58], [2.57, 4.94, 0.73], [6.66, 3.35, 3.55], [9.15, 9.92, 1.68], [3.82, 4.21, 4.23], [4.62, 2.76, 4.96], [4.01, 2.82, 7.31], [7.0, 9.16, 5.06], [4.79, 5.14, 6.26], [0.57, 4.69, 10.05], [9.91, 9.34, 9.46], [3.94, 7.18, 7.49], [3.69, 5.99, 9.71], [8.86, 2.24, 0.84], [8.04, 8.62, 9.77], [6.0, 7.93, 0.44], [7.49, 2.01, 9.72], [2.96, 5.7, 4.55], [4.18, 5.64, 3.29], [10.24, 3.95, 1.64], [5.11, 6.43, 0.64], [5.67, 1.81, 8.09], [2.59, 0.46, 6.26], [5.62, 0.8, 6.27], [3.83, 2.44, 9.96], [2.88, 4.01, 6.66], [6.49, 8.2, 6.91], [2.77, 9.86, 8.35], [6.06, 4.45, 9.18], [0.78, 7.55, 6.7], [7.93, 4.25, 4.39], [8.24, 8.74, 8.02], [2.27, 7.17, 8.0], [2.89, 0.55, 3.82], [2.31, 2.67, 7.67], [6.63, 8.65, 8.74], [9.93, 4.91, 5.4], [2.81, 6.04, 6.76], [8.51, 7.46, 4.79], [9.84, 4.82, 3.13], [2.95, 8.69, 9.72], [2.87, 6.45, 1.68], [0.82, 3.7, 5.56], [6.99, 6.31, 3.84], [5.22, 7.19, 9.45], [0.24, 3.26, 3.21], [9.04, 0.18, 7.53], [4.01, 1.58, 1.85], [1.64, 0.58, 1.75], [1.42, 8.07, 9.97], [7.12, 4.52, 6.12], [0.39, 1.23, 5.93], [5.28, 1.49, 4.0], [1.26, 2.54, 0.57], [1.82, 6.37, 9.93], [9.65, 8.41, 6.48], [7.59, 4.08, 9.99], [0.79, 9.23, 6.19], [9.85, 6.93, 8.29], [0.9, 0.16, 3.79], [6.15, 4.41, 0.54]]}}, "density": {"method": "It's an input.", "g_per_cm3": 1.51}, "pressure": {"method": "The static pressure at that density, in r²SCAN+rVV10 by our DFT code.", "known_error": "It was within 1.5 GPa of VASP's in 19 films. It depends on the quench, and isn't a prediction of a deposited film's stress.", "gpa": 2.5}, "thermal_conductivity": {"method": "Calculated by the harmonic theory of Allen and Feldman, in r²SCAN+rVV10 without spin, by our plane-wave PAW DFT code. That relaxed the cell's atoms again at its volume, to 0.003 eV/Å, and found its force constants by perturbation theory, at 500 eV and the k-point (¼, ¼, ¼). They were interpolated to 4×4×4 wavevectors. The long-ranged forces of the Born charges are left out in this cell, where the filled and empty levels at that k-point, which may be a defect's, lie within 0.5 eV, and the levels there are smeared by 0.05 eV. A mode's diffusivity sums its couplings to the others by the heat flux, and we gave that sum's delta function a Gaussian's standard deviation of 2.4 meV, which is four spacings of the lower half of the modes. The modes have Bose–Einstein statistics, and the structure is frozen at every temperature. Anharmonicity, the long free paths of sound waves, any electrons' heat and a film's interfaces are left out.", "known_error": "It failed its check, and can read far too low. For 17 films of silicon nitride, silicon and carbon at room temperature, it gave a median 0.7 of the measured value, and 0.4 to 1.0 for eight in ten. It told them apart no better than one constant does. Hydrogenated silicon came out at a third of the measured value, and a bulk diamond-like carbon at under a tenth. Three carbon films read 0.8 to 1.5 at room temperature, and 0.4 to 0.9 at 100 K.", "at_300_k_w_per_m_k": 0.713, "along_x_y_and_z_at_300_k_w_per_m_k": [0.597, 0.499, 1.04], "by_temperature_w_per_m_k": {"100 K": 0.329, "150 K": 0.464, "200 K": 0.567, "250 K": 0.648, "300 K": 0.713, "400 K": 0.81, "500 K": 0.878, "600 K": 0.925}}, "notes_on_the_results": {"remarks": ["1 of the 6 melts ended with crystallites or stacked layers, and is left out.", "At this density 2 of the 6 melts ended with a large hole, or with no network that runs through the cell in all three directions, and are left out.", "The cells together hold free molecules, which a real film might lose: 1 CH4."]}, "run_times": ["r²SCAN+rVV10 relaxation, perturbation theory and Allen–Feldman sums in our DFT code (149 atoms): 695 s on 16 vCPUs (AMD EPYC)."]}